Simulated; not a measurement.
{"formula": "MgFe2O4", "space_group": "Imma", "property": "the elastic constants, and the bulk, shear and Young's moduli", "method": {"name": "small strains, starting from the crystal as relaxed in revTPSS", "program": "VASP 6.6.1", "run_in": "revTPSS", "as_run": ["VASP strained the relaxed crystal, in revTPSS."], "by_quantity": ["elastic constant C₁₁, elastic constant C₁₂, elastic constant C₁₃, elastic constant C₃₃, elastic constant C₄₄, elastic constant C₆₆: revTPSS; in the model cell's axes, which needn't be the real crystal's"], "in_general": "The cell is strained slightly along each independent direction, its atoms are relaxed, and the elastic constants are read from the stresses, in the ground state's own method and magnetic order. The moduli are Hill's means for a dense polycrystal at 0 K. They say how a perfect crystal gives at first, and nothing of when it yields or breaks. Our DFT code, VASP or ABINIT gives the forces and stresses, and our own scripts fit the constants to them. Outside our DFT code they also relax the atoms, and they correct VASP's stress for its cutoff.", "caveats": ["The real crystal is a cubic spinel that is mostly inverse, with Mg and Fe mixed on the octahedral sites. This is an ordered model of the wholly inverse one, in Imma, whose a and b axes lie at 45° to the cube's."]}, "notes": ["VASP strained the relaxed crystal, in revTPSS."], "structure": {"cell": {"a": 5.915, "b": 5.941, "c": 8.374}, "sites": [["Mg", "4a", 0, 0, 0], ["Fe", "4c", 0.25, 0.25, 0.25], ["Fe", "4e", 0, 0.25, 0.6205], ["O", "8h", 0, 0.0127, 0.2514], ["O", "8i", 0.2378, 0.25, 0.0111]], "relaxed_in": "revTPSS", "starting_structure": "a guess, made by putting its elements into the structure of NiFe2O4 from the Materials Project"}, "values": {"bulk_modulus_in_GPa": 169, "shear_modulus_in_GPa": 70, "Young's_modulus_in_GPa": 185}, "notes_on_the_results": {"notes": ["Elastic constants in GPa (atoms relaxed under strains of about 1%, x along a and y in the plane of a and b): C₁₁ = 264, C₁₂ = 110, C₁₃ = 128, C₂₂ = 277, C₂₃ = 133, C₃₃ = 238, C₄₄ = 81.2, C₅₅ = 82.5, C₆₆ = 56.9.", "A polycrystal, by Hill's mean: bulk modulus 169 GPa, shear modulus 70.1 GPa, Young's modulus 185 GPa, Poisson's ratio 0.32."]}, "run_times": {"this_calculation": ["The learned potential PET-OMat, finite-difference Hessian to precondition DFT's relaxation, 7 runs (28 atoms): 13 to 16 s each on 4 vCPUs (AMD EPYC), summing to 1.7 min.", "VASP, revTPSS relaxation in a fixed cell for the elastic constants, 7 runs (28 atoms, 700 k-points, spin-polarised): from 74 min (2 steps) to 5.1 h (6 steps) on 32 vCPUs, summing to 24 h.", "Together these used 775 vCPU-hours."]}}